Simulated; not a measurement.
{"material": "amorphous Si₂₉Ga₈Te₆₃", "family": "infrared chalcogenide glasses", "design": {"base": "Te", "second": "Ga", "second_percent": 8, "third": "Si", "third_percent": 29, "fourth": null, "fourth_percent": 0}, "nominal_atomic_percent": {"Ga": 8.0, "Si": 29.0, "Te": 63.0}, "method": "A learned potential (a NEP) cooled 6 melts of about 100 atoms (starting temperature 1200 K) at 0.7 K/ps, under 0.3 GPa, and another, PET-MAD, annealed them. r²SCAN+rVV10 then relaxed each glass's atoms and volume at 0 K. The melts were cooled under a load, which was chosen to bring six trial glasses near their measured densities. So fast a quench leaves more disorder than a real glass has, and the composition may really crystallise or unmix. VASP then calculated the cells in r²SCAN+rVV10 at one k-point, without spin. A cell counts as relaxed if no force is over 0.15 eV/Å. A learned potential proposes how the ions follow a strain or a field, and directions in which it slides are pinned. That can leave one cell's modulus a fifth too high. The moduli are Voigt's averages, an upper bound. Neighbours are counted within 0.4 Å of the sum of their covalent radii but not across four-membered rings, and their means are over the atoms. The mean bond length averages each kind of bond's median. The formation energy is from the elements' crystals and molecules, whose runs had their own cutoff and k-meshes, with no correction. The electrons' responses are plain r²SCAN's. The spectrum is of independent electrons on a finer mesh, with the empty bands raised by HSE06's shift. Tauc's line is fitted where α is 100,000 to 400,000 per cm. The index is at 1550 nm, from that spectrum alone. The index leaves out the defects' absorption, below the Tauc gap or under 0.25 eV in r²SCAN. A nearly gapless cell's index can be a fifth from the others'.", "check_against_measurements": {"summary": "Against measurements on chalcogenide films and glasses, this method's mean error, and its root-mean-square error in a change, were: density 3% low and 4% (32 cases, and 1 with no value); Young's modulus 14% low and 20% (32 cases); index 7% high and 11% (18 cases); dielectric constant κ 4% high and 24% (8 cases, and 2 with no value); Tauc gap 22% low and 29% (27 cases). Over amorphous materials of all sorts, they were 1% high and 2% for 50 bond lengths, and 1% high and 13% for 53 coordination numbers. Between like materials the Tauc gap did no better than predicting no change. There were too few cases to judge dielectric constant κ. No formation energy or thermal conductivity was compared.", "properties": {"density": {"bar": "met", "least_change_taken_as_resolved": "10%"}, "Young's modulus": {"bar": "missed, with an error in a change of 20%, against a bar of 13% and 44% for predicting no change", "least_change_taken_as_resolved": "22%"}, "refractive index": {"bar": "missed, with an error in a change of 11%, against a bar of 3.5% and 22% for predicting no change", "least_change_taken_as_resolved": "13%"}, "mean bond length": {"bar": "missed, with an error in a change of 2.7% among films, against a bar of 2% and 22% for predicting no change", "least_change_taken_as_resolved": "4%"}, "mean coordination number": {"bar": "missed, with an error in a change of 13% (15% among films), against a bar of 10% and 69% for predicting no change", "least_change_taken_as_resolved": "17%"}}, "failed": {"Tauc gap, between like materials": "an error in a change of 29%, against a bar of 9% and 24% for predicting no change"}}, "remarks": ["Tauc's line is fitted to the cells' mean r²SCAN spectrum of independent electrons, raised by that much, where α is 100,000 to 400,000 cm⁻¹."], "caution": "Some of these results are doubtful; see the notes after them.", "density_g_per_cm3": {"mean": 4.466, "standard_error": 0.04, "cells": 6}, "youngs_modulus_gpa": {"mean": 19.481, "standard_error": 1.084, "cells": 6}, "refractive_index": {"mean": 2.913, "standard_error": 0.043, "cells": 4}, "static_dielectric_constant": {"mean": 10.599, "standard_error": 0.601, "cells": 4}, "tauc_gap_ev": {"mean": 1.223, "standard_error": 0.089, "cells": 4}, "mean_coordination": {"mean": 2.823, "standard_error": 0.01, "cells": 6}, "mean_bond_length_angstrom": {"mean": 2.552, "standard_error": 0.002, "cells": 6}, "formation_energy_ev_per_atom": {"mean": -0.042, "standard_error": 0.003, "cells": 6}, "reuss_lower_bound_on_youngs_modulus_gpa": 16.667, "neighbours": {"Ga": {"Si": {"number": 0.104, "median_distance_angstrom": 2.438}, "Te": {"number": 3.875, "median_distance_angstrom": 2.637}}, "Si": {"Ga": {"number": 0.029, "median_distance_angstrom": 2.438}, "Si": {"number": 0.805, "median_distance_angstrom": 2.357}, "Te": {"number": 3.167, "median_distance_angstrom": 2.534}}, "Te": {"Ga": {"number": 0.492, "median_distance_angstrom": 2.637}, "Si": {"number": 1.458, "median_distance_angstrom": 2.534}, "Te": {"number": 0.185, "median_distance_angstrom": 2.803}}}, "spectrum": {"note": "Near and below the gap it includes the defect states that so fast a quench leaves.", "photon_energy_ev": [0.2, 0.7, 1.2, 1.7, 2.2, 2.7, 3.2, 3.7, 4.2], "epsilon_2": [0.0, 0.221, 0.366, 1.966, 4.166, 6.185, 7.605, 8.493, 9.463]}, "notes_on_the_results": {"remarks": ["Cell 1's response to a field is kept, but is doubtful. Its gap in r²SCAN is under 0.25 eV on the spectrum's finer mesh, and defect levels often inflate such a cell's ε∞, which here is 9.2.", "Where a cell's gap on that mesh is over 0.25 eV, ε∞ is 7.9, 7.8, 7.6.", "HSE06's highest filled and lowest empty levels at Γ, which may be a defect's, lie 0.60, 1.23, 1.18, 1.19 eV apart in the cells. It puts the six levels on each side of the gap 0.42 eV further apart, on average, than r²SCAN does.", "The cells' own indices are 3.034, 2.893, 2.883, 2.838, and those cells' mean density is 4.433 g/cm³."]}, "run_times": ["melt and quench on a learned NEP in LAMMPS, and an anneal on PET-MAD-S 1.6, 6 runs (100 atoms): 722 to 1,086 s each on 4 vCPUs (AMD EPYC).", "r²SCAN+rVV10 relaxation in VASP, 6 runs (100 atoms): 335 to 1,152 s each on 16 vCPUs (AMD EPYC, Intel Xeon).", "r²SCAN response to a field in VASP, 4 runs (100 atoms): 1,096 to 4,306 s each on 16 vCPUs (AMD EPYC, Intel Xeon).", "r²SCAN+rVV10 force constants in VASP, 4 runs (100 atoms): 498 to 764 s each on 16 vCPUs (AMD EPYC).", "r²SCAN+rVV10 elastic constants in VASP, 6 runs (100 atoms): 857 to 1,865 s each on 16 vCPUs (AMD EPYC, Intel Xeon).", "HSE06 levels in VASP, 4 runs (100 atoms): 131 to 270 s each on 16 vCPUs (AMD EPYC, Intel Xeon).", "r²SCAN optical spectrum in VASP, 4 runs (100 atoms): 460 to 869 s each on 16 vCPUs (AMD EPYC, Intel Xeon)."]}